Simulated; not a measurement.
{"film": "amorphous In–Ga oxide (In:Ga = 3:1)", "defect": "an oxygen vacancy", "method": "Plane-wave PAW DFT in VASP 6.6.1, with the potentials In_d, Ga_d_GW, Zn, O and H, at 450 eV, in a periodic amorphous cell of about 72 metal atoms, made self-consistent at the one k-point (¼, ¼, ¼). Each run begins with a rough one in PBEsol, which in a charged cell gives a BRMIX warning, as it starts from neutral atoms. Every run is a single point at a structure that r²SCAN relaxed in our DFT code, in a cell that a learned potential had quenched. A defect's structure is a minimum from a search about one site. It needn't be the lowest there, nor its charge the stable one. The cell has one defect for about 100 O, and a uniform background cancels any charge. Its O are matched to the perfect film's by the least movement, which also names any vacant site, and a distance from the defect is from the nearest of that site and its H. r²SCAN and LAK are meta-GGAs, and HSE06 is a screened hybrid. A shift is a core electron's binding energy, as XPS sees it, less its element's mean in the perfect cell. An initial-state shift has no hole, and is that of the depth of r²SCAN's 1s level, for the metals too. A shift with the hole comes from the cost in total energy of taking an electron from one atom's O 1s, In 3d, Ga 2p or Zn 2p shell and out of the cell, while the valence electrons relax, without spin, and the atoms and the other core electrons are held. That cost less the 1s level's depth is set against its mean over eight O, or two atoms of that metal, drawn at random from the perfect cell, and the difference is added to the initial-state shift. A defect's cell is aligned with the perfect one on the levels of the half of the atoms that lie furthest from the defect. The atoms described are any hydroxyl's O, the nearest metal to any H on metal and, where electrons are trapped, the nearby metal or pair of metals whose spheres gain most s electrons in r²SCAN. Beside an H, those must also match the metals that hold the electrons in our DFT code. If that leaves no O or no metal, the most changed one is added, which is that within 4 Å whose 1s level the defect moves most, up or down. In, Ga and Zn count as bonded to O within 2.65, 2.35 and 2.5 Å, and to H within 2.45, 2.2 and 2.25, and H to O within 1.3.", "film's_making": "The film is modelled by 8 cubic, periodic and stoichiometric cells of 180 atoms, with no surface and no hydrogen of their own. A learned potential cooled each from a melt, at 10 K/ps from 1,900 to 700 K, at no pressure. r²SCAN relaxed the cells to zero pressure, though a cube keeps a shear stress of about 1 GPa, and aged them: it put a vacancy (neutral, and +2) or a proton at each O, or a hydride beside each metal atom, relaxed, undid that and relaxed again, and kept any form that was over 0.04 eV lower with no O–O or metal–metal bond. A wider search can still find lower ones. A sputtered or ALD film isn't made so, and its structure may differ.", "known_errors": "An initial-state shift can have the wrong sign beside a defect: in our first 450 or so defects, r²SCAN's hole added 0.4 to 1.0 eV at a hydroxyl, and took 0.3 to 1.0 eV from a metal with trapped electrons, 0.2 ± 0.1 from a hydride's metal and 0.1 ± 0.2 from an O beside a vacancy. Beside a charged defect that was alone, with no free carriers, the shifts would be roughly 0.2 eV higher for each positive charge and lower for each negative one, which can be 100% of them, and that isn't added. The few drawn atoms leave the zero of the shifts with a hole unsure by about 0.04 eV, or 8% of a shift of 0.5 eV. In five defects' cells, a cutoff of 600 eV or four k-points moved r²SCAN's shifts by at most 0.01 eV, or 2% of their mean size. Between gases, such shifts were within about 5% of those of PySCF with all electrons, though each metal had only two or three gases. No larger cell was tried, and no second code has repeated a film.", "lab_check": "Against hydroxyls' measured O 1s shifts in eight crystalline hydroxides and oxyhydroxides, r²SCAN's were 14% (0.16 eV) off on average, mostly too small, which passes our bar of 25%. LAK's and HSE06's were 12% off. In amorphous InGaZnO₄, ZnGa₂O₄ and ZnAl₂O₄, seven separations of O 1s from a metal's line, less the same in that metal's own oxide, were 92% (0.23 eV) off in r²SCAN, which misses that bar, though the sources themselves scatter by 0.1 to 0.3 eV. The shifts of metal–metal bonds in GaSe and InSe had the right sign and were 33% too small, but are too few for a test. No shift at a vacancy or a hydride was checked.", "series": "XPS shifts: oxygen vacancies in amorphous In–Ga oxide (In:Ga = 3:1)", "cell": {"name": "cell 1, site 87", "atoms_with_no_defect": "In54 Ga18 O108", "side_Å": 13.27, "film's_density_g/cm³": 6.51}, "charge": "+2", "metals_about_the_vacant_site_in_the_perfect_film": "In3", "atoms_within_4_Å_of_the_defect_or_described_below,_by_their_numbers_in_this_cell,_xyz_in_Å": "the vacant site: 0.00 0.00 0.00; O 175: -0.42 -0.05 -1.53; In 25: -2.06 0.79 -0.49; In 46: 0.41 1.48 1.85; In 38: 0.15 -2.16 -1.19; In 8: 1.45 0.64 -2.28; O 88: -1.59 1.85 1.33; O 167: -1.44 -2.50 0.20; O 123: 2.43 1.09 1.16; O 72: 2.06 -1.34 -1.63; O 84: 0.90 -2.54 1.73; O 91: 0.86 3.14 0.49; O 153: -1.81 2.63 -1.35; O 90: -3.41 -0.25 0.76; O 159: 1.01 0.21 3.41; Ga 58: -2.67 -1.88 1.64; O 166: 3.23 1.44 -1.32; O 83: -3.38 -0.05 -1.94; Ga 61: 2.82 2.69 0.22; O 162: -2.38 -0.65 3.05; In 35: -1.85 -0.59 -3.43; O 139: -0.60 -2.32 -3.15; O 95: 0.82 2.70 -2.81", "about_this_form": ["The perfect film here is a lower form of the cell, to which the search for this defect led, though the drawn atoms are the first form's."], "atoms": [{"line": "O 1s of atom 175", "is": "the most changed O within 4 Å", "neighbours_(and_how_many_O_each_metal_has)": "In at 2.12 Å (5 O), In at 2.13 Å (5 O), In at 2.21 Å (5 O), In at 2.44 Å (6 O)", "from_the_defect_Å": 1.59, "in_the_perfect_film": "In at 2.05 Å (5 O), In at 2.09 Å (6 O), In at 2.25 Å (6 O), In at 2.47 Å (6 O)", "moved_from_there_Å": 1.25, "initial-state_shift_in_r²SCAN_eV": 0.65, "of_which_the_change_from_the_perfect_film_eV": 1.06, "shift_with_the_hole_eV": {"r²SCAN": 0.45, "LAK": 0.47, "HSE06": 0.46}}, {"line": "In 3d of atom 8", "is": "the most changed metal within 4 Å", "neighbours": "O at 2.09, 2.13, 2.17, 2.17 and 2.22 Å; nearest metal In at 3.23 Å", "from_the_defect_Å": 2.77, "in_the_perfect_film": "O at 2.05, 2.13, 2.14, 2.16 and 2.27 Å; nearest metal In at 3.23 Å", "moved_from_there_Å": 0.13, "initial-state_shift_in_r²SCAN_eV": 0.5, "of_which_the_change_from_the_perfect_film_eV": 0.53, "shift_with_the_hole_eV": {"r²SCAN": 0.43, "LAK": 0.43, "HSE06": 0.46}}], "other_atoms_within_4_Å": {"columns": "the atom (and its neighbours), its distance from the defect in Å, its initial-state shift in r²SCAN, and the change in that from the perfect film, in eV", "rows": ["In 25 (5 O, was 6 O) 2.26 0.07 0.18", "In 46 (5 O, was 6 O) 2.40 0.43 0.37", "In 38 (5 O) 2.47 0.18 0.20", "O 88 (In4, was In5) 2.78 0.36 0.64", "O 167 (In2Ga2) 2.89 0.24 0.13", "O 123 (In2Ga, was In3Ga) 2.91 -0.11 0.24", "O 72 (In3) 2.95 0.22 0.20", "O 84 (In2Ga) 3.20 0.26 -0.03", "O 91 (In3Ga) 3.30 0.22 0.21", "O 153 (In3) 3.46 -0.23 0.19", "O 90 (In3Ga) 3.50 0.40 0.15", "O 159 (In4) 3.56 0.21 0.09", "Ga 58 (5 O) 3.66 -0.01 0.08", "O 166 (In3Ga) 3.78 0.63 0.22", "O 83 (In4) 3.89 -0.12 0.14", "Ga 61 (5 O) 3.90 0.19 0.25", "O 162 (In2Ga) 3.92 -0.02 0.05", "In 35 (6 O) 3.95 -0.13 0.34", "O 139 (In2Ga) 3.96 0.13 0.23", "O 95 (In4) 3.98 0.16 0.57"]}, "initial-state_shifts_in_r²SCAN_of_the_cell's_107_O": {"mean_change_from_the_perfect_film_of_the_15_within_4_Å_eV": 0.27, "greatest_eV": {"here": 1.58, "at_the_same_sites_in_the_perfect_film": 0.95}, "number_over_+0.8_eV": {"here": 4, "at_the_same_sites_in_the_perfect_film": 2}}, "rough_addition_to_the_shifts_beside_the_defect_if_it_were_alone,_with_no_background_or_free_carriers,_as_a_point_charge_in_the_film's_calculated_static_permittivity_eV": 0.34, "mean_seconds_for_one_hole_on_16_vCPUs,_with_the_last_two_starting_from_r²SCAN's_orbitals": {"the start in PBEsol": 354, "r²SCAN": 525, "LAK": 686, "HSE06": 2724}, "run_times": ["r²SCAN ground state, with core levels and field gradients, in VASP, 2 runs (179 to 180 atoms): 783 to 870 s each on 16 vCPUs (AMD EPYC).", "single points with a core hole in r²SCAN, then LAK, then HSE06, in VASP, 2 runs (179 atoms): 4,153 to 4,429 s each on 16 vCPUs (AMD EPYC).", "LAK ground state, with core levels and field gradients, in VASP (179 atoms): 765 s on 16 vCPUs (Intel Xeon).", "HSE06 ground state, with core levels and field gradients, in VASP (179 atoms): 3,434 s on 16 vCPUs (AMD EPYC)."]}